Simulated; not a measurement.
{"formula": "Tm2Rh3Ge5", "space_group": "C2/c", "property": "orbital make-up of the electronic states", "method": {"name": "r²SCAN, with Löwdin's projections of the states", "program": "our DFT code", "known_error": "In our tests on 61 crystals, our DFT code and VASP agreed within 0.05 eV on a centre and 1 point on a share nine times in ten, but another choice of orbitals often changes a share by 10 to 60% of itself, and typically moves a centre by 0.1 eV, or by 0.3 for an early metal's d and 0.7 for a metal's p."}, "notes": ["Our DFT code projects the states on free atoms' orbitals, made orthogonal by Löwdin's method, and our own script averages over energy, so counts and shares are approximate.", "A shell's centre is the mean energy of the middle 80% of its filled states, over all its element's atoms, and its marks are the means around their 10% and 90% points. Its count includes its share of the bonds, so a formally empty shell has one too.", "Energies are from the Fermi level, and states are counted down to −12 eV, or −17 for Tm 5d, Ge 4s and Ge 4p. A shell may have gaps between its marks, so its centre is a mean and needn't be a level. Weight in a distant band can pull a mark far out, and the centre too.", "Densities of states are of both spins, and are converged to about 5%, except beside narrow peaks and in dips. Those at the Fermi level are averaged over about 0.1 eV, so beside a steep edge they take in its tail.", "The rest of the states lies in shells that aren't named, such as most elements' outer s, or in no orbital, as between the atoms. Most metals' empty p shells aren't projected on, so their neighbours' counts and shares take in part of that weight.", "The d shell of Tm is wide enough to take in part of the neighbours' states, so its weight in the filled states and at the Fermi level can be too high.", "The remaining notes are on the crystal's structure and ground state.", "Tm is calculated as trivalent, with its 4f electrons held in the core, so their moment and levels are left out. Its PAW file is pslibrary's, regenerated with an added f projector that was set by agreement with VASP."], "structure": {"cell": {"a": 11.566, "b": 11.815, "c": 5.864, "beta": 119.66}, "sites": [["Tm", "8f", 0.227, 0.1362, 0.2268], ["Rh", "4e", 0, 0.5007, 0.25], ["Rh", "8f", 0.1068, 0.1433, 0.6111], ["Ge", "4e", 0, 0.0027, 0.25], ["Ge", "4e", 0, 0.2797, 0.25], ["Ge", "4e", 0, 0.7169, 0.25], ["Ge", "8f", 0.1653, 0.4036, 0.1654]], "relaxed_in": "r²SCAN", "starting_structure": "a calculated one from the Materials Project"}, "values": {"filled_shells": {"Tm 5d": {"electrons_per_atom": 2.1, "centre_eV": -2.98, "lower_mark_eV": -8.7, "upper_mark_eV": -0.4}, "Rh 4d": {"electrons_per_atom": 8.4, "centre_eV": -3.21, "lower_mark_eV": -5.4, "upper_mark_eV": -1.4}, "Ge 4s": {"electrons_per_atom": 1.3, "centre_eV": -9.31, "lower_mark_eV": -11.8, "upper_mark_eV": -4.4}, "Ge 4p": {"electrons_per_atom": 2.8, "centre_eV": -3.84, "lower_mark_eV": -7.7, "upper_mark_eV": -0.9}}, "states_at_the_fermi_level_per_eV_per_atom": 0.41, "mean_states_per_eV_per_atom_in_ranges_from_the_fermi_level": {"−1.5 to 0 eV": 0.45, "−0.3 to 0 eV": 0.45, "0 to 0.3 eV": 0.46, "0 to 1.5 eV": 0.31}, "shares_at_the_fermi_level_percent": {"Rh 4d": 38, "Ge 4p": 31, "Tm 5d": 21, "Ge 4s": 5, "the rest": 5}, "states_at_the_fermi_level_per_eV_per_atom_of_its_element": {"Tm 5d": 0.42, "Rh 4d": 0.52, "Ge 4s": 0.043, "Ge 4p": 0.25}}, "ground_state": {"method": "r²SCAN", "program": "our DFT code", "energy_above_hull_meV_per_atom": 21, "magnetic_order_without_4f_moments": "none"}, "notes_on_the_results": {"notes": ["Within 1.5 eV of the Fermi level the density of states, per eV and atom and averaged over about 0.1 eV, is highest (0.52) at −1.20 eV. Within 1.5 eV of the Fermi level it is lowest (0.16) at +0.60 eV."]}, "run_times": {"this_property": ["Our DFT code, r²SCAN single point with density of states (20 atoms, 175 k-points, 1,053-point k-mesh for the density of states): 2.0 min on 16 vCPUs (AMD EPYC)."]}}